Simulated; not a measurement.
{"formula": "SnH2F2", "space_group": "P2_1", "property": "relaxed structure and formation energy", "method": {"name": "r²SCAN+rVV10", "program": "dft", "known_error": "On layered crystals in our tests, it missed measured formation enthalpies by 0.08 eV per atom and volumes by 1.9% on average; but in 131 F-rich crystals, r²SCAN+rVV10, mostly without a U, made every volume smaller than the measured one, by 6% on average. Its competing phases and elements may have used any of our builds. Put on one zero, their energies agreed within 0.13 meV per atom in nine of ten, but about one magnetic run in fifty ended in another state."}, "notes": ["The values with spin–orbit coupling rest on a further run, with no atom moved. All the others leave it out.", "The hull is built from a list of measured and predicted phases of these elements, in the same method. Most of those were relaxed by a learned potential and then loosely by DFT, which in a few left the potential's cell as it was.", "The formation energy leaves out zero-point energy, which matters with so much hydrogen.", "A label such as H1 counts that element's sites, in the structure's order.", "The formation energy is relative to grey Sn, H₂ molecules and F₂ molecules.", "Our list of phases has no other structure of this formula, so none was compared.", "The gap in r²SCAN+rVV10 is typically 20 to 30% too narrow, by our tests."], "caution": "Some of these results are doubtful; see the notes after them.", "structure": {"cell": {"a": 5.17, "b": 4.761, "c": 5.933, "beta": 103.29}, "sites": [["Sn", "2a", 0.1928, 0, 0.3297], ["H", "2a", 0.356, 0.519, 0.9984], ["H", "2a", 0.4775, 0.527, 0.0945], ["F", "2a", 0.1175, 0.1614, 0.6312], ["F", "2a", 0.4045, 0.6869, 0.5361]], "relaxed_in": "r²SCAN+rVV10", "before_relaxation": {"source": "a calculated one from the Alexandria database", "space_group": "P2_1", "cell": {"a": 5.329, "b": 5.331, "c": 6.163, "beta": 106.01}, "sites": [["Sn", "2a", 0.1932, 0, 0.3403], ["H", "2a", 0.3973, 0.6492, 0.9633], ["H", "2a", 0.4264, 0.564, 0.0644], ["F", "2a", 0.0722, 0.1768, 0.6009], ["F", "2a", 0.4805, 0.8062, 0.5866]]}}, "values": {"formation_energy_eV_per_atom": -1.447, "energy_above_hull_meV_per_atom": 22, "cohesive_energy_eV_per_atom": 3.43, "band_gap_eV": 4.06, "gap_is_direct": false, "least_direct_gap_eV": 4.48, "density_g_per_cm3": 3.71, "volume_Å3_per_atom": 14.21, "magnetic_order": "none", "formation_energy_with_spin_orbit_eV_per_atom": -1.441, "band_gap_with_spin_orbit_eV": 4.04, "least_direct_gap_with_spin_orbit_eV": 4.41, "dimensions_of_bonding": 2, "is_polar": true, "nearest_neighbours_Å": {"H–H": 0.75, "Sn–F": 2.06}, "neighbours": {"Sn": "4 F at 2.06 to 2.32 Å [SnF₄, all to one side, with angles of 74 to 148°]", "H1": "1 H at 0.75 Å", "H2": "1 H at 0.75 Å", "F1": "2 Sn at 2.06 and 2.32 Å (128° apart)", "F2": "2 Sn at 2.07 and 2.24 Å (145° apart)"}, "shortest_distances_of_other_pairs_Å": {"Sn–Sn": 3.95}, "lowest_mixture_of_other_formulas": [{"formula": "SnF2", "space_group": "Pbcn", "share_of_atoms": 0.6, "formation_energy_eV_per_atom": -2.446, "structure_is_from": "our own calculations"}, {"formula": "H2", "space_group": "I4/mmm", "share_of_atoms": 0.4, "formation_energy_eV_per_atom": -0.004, "structure_is_from": "the Materials Project"}], "energy_above_that_mixture_meV_per_atom": 22}, "notes_on_the_results": {"notes": ["DFT reaches this structure both by itself and after a learned potential has taken the relaxation's first steps. No distortion of lower symmetry was looked for, except any that an order of spins or orbitals brings, so the crystal may be unstable against one.", "The crystal's relaxation moved far from the starting structure.", "Through its 4 F, Sn shares corners with 4 Sn (Sn–F–Sn 128 to 145°).", "The strongest bonds, judged by their lengths, form layers and separate H₂ groups, and the shortest contact between those is H–F at 2.42 Å.", "The SnF₂ in the mixture lies 5 meV per atom below a measured form, which is in space group C2/c (COD 1523455).", "No moments survive from a start with parallel spins.", "The band gap is indirect, from a point near k = (0.11, 0, −0.16) to the zone-boundary point k = (0.5, 0, −0.5). The least direct gap lies at a point near k = (0.33, 0, −0.33). Here k is in the reciprocal axes of the conventional cell."]}, "run_times": {"relaxation_and_ground_state": ["The learned potential PET-MAD, first guess at the structure, which DFT may not use (10 atoms): 17 s on 4 vCPUs (AMD EPYC).", "r²SCAN+rVV10 single point, 3 runs (10 atoms): from 9 s (40 k-points) to 17 s (60 k-points, spin-polarised) on 4 vCPUs (Intel Xeon), summing to 37 s.", "r²SCAN+rVV10 relaxation, 2 runs (10 atoms): 9 s (280 k-points, 2 steps) and 11 s (60 k-points, 13 steps) on 16 vCPUs (Intel Xeon).", "r²SCAN+rVV10 relaxation, 3 runs (10 atoms): from 12 s (40 k-points, 3 steps) to 28 s (36 k-points, 12 steps) on 4 vCPUs (Intel Xeon), summing to 62 s.", "r²SCAN+rVV10 single point with band energies (10 atoms, 60 k-points, bands at 134 k-points): 7 s on 16 vCPUs (Intel Xeon).", "r²SCAN+rVV10 single point with band energies, 2 runs (10 atoms, 60 k-points): 10 s (bands at 10 k-points) and 16 s (bands at 47 k-points) on 4 vCPUs (Intel Xeon).", "r²SCAN+rVV10+SOC single point with band energies (10 atoms, 40 k-points, bands at 16 k-points): 5 s on 16 vCPUs (AMD EPYC).", "Together these used 18 vCPU-minutes."]}}